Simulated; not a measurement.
{"formula": "Ca3IrAl3Ge2", "space_group": "P-62m", "property": "plasma frequency and Fermi velocity", "method": {"name": "r²SCAN", "program": "The DFT code and BoltzTraP2 26.3.1", "known_error": "In our tests on 28 metals, its plasma frequencies missed the measured ones by 13% in the median and were mostly too high, most of all in the magnets Fe and FeSn, at 1.7 and 2.6 times the measured."}, "notes": ["BoltzTraP2 interpolated the bands from 112 irreducible k-points. The sums over the Fermi surface are at 300 K, without spin–orbit coupling. The plasma frequency is Drude's, unscreened. All electrons are taken to have one mean free path λ, which isn't calculated. Correlations that make electrons heavier are left out."], "structure": {"cell": {"a": 6.939, "c": 4.34}, "sites": [["Ca", "3f", 0.4225, 0, 0], ["Ir", "1a", 0, 0, 0], ["Al", "3g", 0.7729, 0, 0.5], ["Ge", "2d", "1/3", "2/3", 0.5]], "relaxed_in": "r²SCAN", "starting_structure": "a calculated one from the Alexandria database"}, "values": {"plasma_frequency_eV": 3.64, "rms_fermi_velocity_1e5_m_per_s": 3.66, "resistivity_times_mean_free_path_1e-16_ohm_m2": 16.9, "lowest_plasma_frequency_eV": 2.93, "highest_plasma_frequency_eV": 3.94, "resistivity_times_mean_free_path_along_best_axis_1e-16_ohm_m2": 15.4, "resistivity_times_mean_free_path_along_worst_axis_1e-16_ohm_m2": 20.8}, "ground_state": {"method": "r²SCAN", "program": "dft", "energy_above_hull_meV_per_atom": 75, "magnetic_order": "none"}, "notes_on_the_results": {"notes": ["The plasma frequency is 3.94 eV in the ab plane and 2.93 along c, with a root mean square of 3.64. On their own k-mesh, these sums have 0.76 states per eV and atom at the Fermi level.", "The resistivity times λ is 15.4 × 10⁻¹⁶ Ω m² in the ab plane and 20.8 along c, with a harmonic mean of 16.9."]}, "run_times": {"this_property": ["r²SCAN single point with band energies, 2 runs (9 atoms, 324 k-points): 21 s (bands at 48 k-points) and 23 s (bands at 112 k-points) on 4 vCPUs (AMD EPYC).", "r²SCAN single point with band energies (9 atoms, 324 k-points, bands at 320 k-points): 15 s on 16 vCPUs (AMD EPYC).", "BoltzTraP2, band interpolation and Boltzmann transport, 2 runs (9 atoms, 4 bands): 6 s (48 irreducible k-points) and 6 s (112 irreducible k-points) on 4 vCPUs (AMD EPYC).", "Together these used 7.7 vCPU-minutes."]}}